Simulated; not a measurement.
{"formula": "Zn3BeSe4", "space_group": "P-43m", "property": "point defect", "of": {"defect": "Se vacancy"}, "method": {"name": "DD-RSH-CAM supercell at one k-point, with the atoms held where r²SCAN left them after a search in PBEsol, and corrected for its size", "program": "VASP 6.6.1, with our DFT code for the band gap and the permittivities, and pydefect 0.10.1 for the correction", "known_error": "Seven anion vacancies' levels were 0.2 eV from measured ones on average."}, "notes": ["Only the nearest neighbours are listed, so longer bonds may be left out.", "The remaining notes are on the crystal's structure and ground state.", "The gap in r²SCAN is typically 20 to 30% too narrow, by our tests."], "values": {"host_band_gap_eV": 3.6, "stable_charges": [2, 0, -2], "transition_levels": [{"charges": "+2/0", "above_valence_band_eV": 1.64, "below_conduction_band_eV": 1.96}, {"charges": "0/-2", "above_valence_band_eV": 3.11, "below_conduction_band_eV": 0.49}]}, "structure": {"cell": {"a": 5.54}, "sites": [["Zn", "3c", 0, 0.5, 0.5], ["Be", "1a", 0, 0, 0], ["Se", "4e", 0.2367, 0.2367, 0.2367]], "relaxed_in": "r²SCAN", "starting_structure": "a calculated one, made by putting other elements into a structure from the Materials Project or the Crystallography Open Database and relaxing it with the learned potential PET-OMat"}, "ground_state": {"method": "r²SCAN", "program": "our DFT code", "energy_above_hull_meV_per_atom": 17, "magnetic_order": "none"}, "notes_on_the_results": {"notes": ["Charges from +2 to −4 were calculated, in a supercell of 48 atoms whose images lie 9.6 Å apart. There, at one mean-value k-point, away from Γ, VASP relaxed 20 defect structures with PBEsol, and then, with r²SCAN, the best at each charge that the defect held. A relaxation stops, often at its first step in the second functional, once it is predicted to gain under 4 meV more in the first or 8 meV in the second, and that gain is counted. One that runs out of steps may have up to 50 meV left. The size correction (after Kumagai and Oba) uses a static permittivity of 9.0.", "VASP then ran DD-RSH-CAM on six of the defect's structures and on the perfect cell, with the atoms held. Those are the states that were stable in r²SCAN or might become so, and the hybrid hasn't tested any other charge. The valence-band top is the perfect cell's highest level, moved by r²SCAN's step from its k-point to the true top, and the gap of 3.6 eV is DD-RSH-CAM's by our DFT code. DD-RSH-CAM's share of exact exchange falls from 100% at short range to 16% at long range, which is the inverse of the crystal's electronic permittivity, and is half way between at 0.4 Å.", "As the Fermi level rises through the gap, the defect's charge goes from +2 to 0, then −2. (+2/0) lies 1.64 eV above the valence-band top and 1.96 eV below the conduction-band bottom. It takes more than one electron at once (negative U), and there the charge +1 lies 0.41 eV higher. (0/−2) lies 3.11 eV above the valence-band top and 0.49 eV below the conduction-band bottom. It takes more than one electron at once (negative U), and there the charge −1 lies 0.28 eV higher.", "Counting from the valence-band top, the study from r²SCAN's energies, in HSE06's gap of 3.0 eV, has (+2/0) at 1.25 eV; (0/−2) at 2.54 eV. That puts (+2/0) 1.73 eV and (0/−2) 0.45 eV below HSE06's conduction-band bottom.", "At a charge of +2, its nearest Be (at first 2.27 Å away) moves about 0.6 Å outwards, and its 3 nearest Zn (at first 2.44 Å away) move about 0.55 Å outwards. At a charge of 0, its nearest Be (at first 2.27 Å away) moves about 0.6 Å outwards, and its 3 nearest Zn (at first 2.44 Å away) move about 0.55 Å inwards. At a charge of −2, one Zn atom nearby moves 1.6 Å towards the site, and then has 1 Be at 2.29 Å and 2 Zn at 2.85 to 2.91 Å."]}, "run_times": {"this_property": ["Our DFT code, r²SCAN DFPT permittivity and Born charges with their ground state (8 atoms, 5×5×5 k-mesh, further k-points of its own for the field's response): 31 s on 4 vCPUs (AMD EPYC).", "Our DFT code, RPA@r²SCAN dielectric matrix at one q-point with its ground state (8 atoms, 4 k-points, 709 empty bands, 150 eV screening cutoff): 9 s on 16 vCPUs (AMD EPYC).", "Our DFT code, DD-RSH-CAM single point (8 atoms, 54 k-points): 20 s on 16 vCPUs (AMD EPYC).", "Our DFT code, r²SCAN single point (8 atoms, 54 k-points): 6 s on 4 vCPUs (AMD EPYC).", "Our DFT code, HSE06 single point (8 atoms, 54 k-points): 13 s on 16 vCPUs (AMD EPYC).", "Our DFT code, r²SCAN single point with band energies (8 atoms, 108 k-points, bands at 4 k-points): 8 s on 4 vCPUs (AMD EPYC).", "Our DFT code, r²SCAN DFPT Γ-point phonons, permittivity and Born charges with their ground state (8 atoms, 5×5×5 k-mesh, further k-points of its own for the field's response): 22 s on 16 vCPUs (AMD EPYC).", "pydefect, finite-size charge corrections, 27 runs: 2 to 4 s each on 4 vCPUs, summing to 63 s.", "Its runs, timed or not, include those on the perfect crystal, and the semilocal search for the defect's structures."]}}